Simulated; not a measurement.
{"formula": "Ba3Er4O9", "space_group": "R32", "property": "quasiparticle band gap", "method": {"name": "G₀W₀ from r²SCAN, without phonons or spin–orbit coupling", "program": "our DFT code", "known_error": "In our tests on five crystals with 4f electrons in the core, to which it gave 4 to 7 eV, G₀W₀ from r²SCAN lay 0.4 to 2.2 eV above the measured gap, mostly an edge of absorption, which real 4f levels can lower."}, "notes": ["The 4f electrons of Er are held in the core, so this is the gap between the other bands, and any 4f level inside it is missed. There is no harder PAW file with that core, so every run has the usual one for Er.", "Excitons absorb light below this gap: by some tens of meV in a covalent semiconductor, by up to several tenths of an eV in an oxide, and by 1 to 4 eV where molecular ions or separate groups, such as NO₂⁻ or VO₄³⁻, hold them.", "Our DFT code gives the quasiparticle levels, and our own scripts extrapolate them in plane waves and k-points and interpolate them onto a denser mesh of k-points.", "The remaining notes are on the crystal's structure and ground state.", "A measured crystal that otherwise matches it is reported with a distortion to a lower symmetry, which the calculated one lacks.", "Er is calculated as trivalent, with its 4f electrons held in the core, so their moment and levels are left out. Its PAW file is pslibrary's, regenerated with an added f projector that was set by agreement with VASP."], "structure": {"cell": {"a": 6.041, "c": 25.128}, "sites": [["Ba", "3a", 0, 0, 0], ["Ba", "6c", 0, 0, 0.4177], ["Er", "6c", 0, 0, 0.1569], ["Er", "6c", 0, 0, 0.2819], ["O", "9d", 0.5569, 0, 0], ["O", "18f", 0.0132, 0.4536, 0.4438]], "relaxed_in": "r²SCAN", "starting_structure": "a measured one from the Crystallography Open Database"}, "values": {"band_gap_eV": 5.24, "gap_type": "direct", "valence_top_at": "Γ", "conduction_bottom_at": "Γ", "least_direct_gap_eV": 5.24, "numerical_error_eV": 0.11, "quasiparticle_weight_at_valence_top": 0.77, "quasiparticle_weight_at_conduction_bottom": 0.84, "gap_between_the_same_states_in_r²SCAN_eV": 3.86, "gap_between_the_same_states_with_bare_exchange_eV": 12.6}, "ground_state": {"method": "r²SCAN", "program": "our DFT code", "energy_above_hull_meV_per_atom": 11, "band_gap_eV": 3.86, "magnetic_order_without_4f_moments": "none"}, "notes_on_the_results": {"notes": ["On 25 k-points, with the screening and the empty bands cut off at 100 eV, G₀W₀'s gap is an unconverged 4.60 eV. Extrapolating the mesh, from 8 and 25 points, changes that by +0.01 eV. Extrapolating the basis, by runs with harder PAW files and cutoffs of up to 260 eV on a coarser mesh, and by a remainder that is fitted to higher cutoffs in small cells, changes it by +0.62 eV. The numerical error is about ±0.11 eV, mostly from the basis.", "The remaining notes are on the crystal's structure and ground state.", "The crystal's relaxation began in space group R3 with 16 atoms in the primitive cell, and ended within 0.03 Å of the higher symmetry of space group R32."]}, "run_times": {"this_property": ["Our DFT code, G₀W₀@r²SCAN quasiparticle energies with their ground state, 4 runs (16 atoms): from 29 s (4 k-points, 665 bands, 100 eV screening cutoff) to 2.1 min (4 k-points, 1,338 bands, 165 eV screening cutoff) on 4 vCPUs (Intel Xeon), summing to 4.3 min.", "Our DFT code, G₀W₀@r²SCAN quasiparticle energies with their ground state, 2 runs (16 atoms): 32 s (25 k-points, 665 bands, 100 eV screening cutoff) and 47 s (4 k-points, 2,584 bands, 260 eV screening cutoff) on 16 vCPUs (AMD EPYC).", "Our DFT code, r²SCAN single point with band energies (16 atoms, 49 k-points, bands at 4 k-points): 14 s on 4 vCPUs (AMD EPYC).", "Together these used 39 vCPU-minutes."]}}